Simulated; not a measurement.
{"formula": "K3Tm3NpS8", "space_group": "R-3m", "property": "relaxed structure and formation energy", "method": {"name": "r²SCAN+rVV10", "program": "Our DFT code, and our DFT code for spin–orbit coupling", "known_error": "On compounds of Pa to Cm in our tests, with or without rVV10, it missed over 50 measured formation enthalpies by 0.07 to 0.08 eV per atom and 147 volumes by 2.2% on average."}, "notes": ["A learned potential took the relaxation's first steps, and DFT finished it. No distortion of lower symmetry was looked for, except any that an order of spins or orbitals brings, so the crystal may be unstable against one.", "The values with spin–orbit coupling rest on a further run, with no atom moved and the spins started along c. All the others leave it out. With Pa to Cm we haven't tested the coupling's effect on the formation energy against measurement, and it can differ much between functionals and between programs.", "The hull is built from a list of measured and predicted phases of these elements, in the same method. Most of those were relaxed by a learned potential and then loosely by DFT, which in a few left the potential's cell as it was.", "A label such as S1 counts that element's sites, in the structure's order.", "Our list of phases has no other structure of this formula, so none was compared.", "Tm is calculated as trivalent, with its 4f electrons held in the core, so their moment and levels are left out. Its PAW file is pslibrary's, regenerated with an added f projector that was set by agreement with VASP.", "A partly filled 5f shell has several states in r²SCAN, and a calculation can end in one that is up to 0.1 eV per atom above the lowest, with another gap and another ranking of the magnetic orders.", "The moments on neptunium are the spins alone, without the orbital moment, which opposes the spin and is usually as large or larger. The real moments on neptunium, and their order, may be quite different, or they may vanish.", "Neptunium has no stable isotope, so this crystal is radioactive.", "With spin–orbit coupling a gap in r²SCAN+rVV10 is usually too narrow, so it needn't be nearer the real one than the gap without.", "r²SCAN+rVV10 can choose the wrong magnetic order, or give one to a crystal that really has none."], "structure": {"cell": {"a": 7.895, "c": 22.028}, "sites": [["K", "9d", 0.5, 0, 0.5], ["Tm", "9e", 0.5, 0, 0], ["Np", "3a", 0, 0, 0], ["S", "6c", 0, 0, 0.2668], ["S", "18h", 0.1666, 0.8334, 0.0661]], "relaxed_in": "r²SCAN+rVV10", "before_relaxation": {"source": "a calculated one from the Alexandria database", "space_group": "R-3m", "cell": {"a": 7.966, "c": 22.419}, "sites": [["K", "9d", 0.5, 0, 0.5], ["Tm", "9e", 0.5, 0, 0], ["Np", "3a", 0, 0, 0], ["S", "6c", 0, 0, 0.2675], ["S", "18h", 0.1657, 0.8343, 0.0648]]}}, "values": {"formation_energy_eV_per_atom": -2.122, "energy_above_hull_meV_per_atom": 11, "band_gap_eV": 1.52, "gap_is_direct": false, "least_direct_gap_eV": 1.62, "density_g_per_cm3": 4.68, "volume_Å3_per_atom": 26.43, "magnetic_order_without_4f_moments": "antiferromagnetic", "kind_of_order_is_decided_in_this_method": true, "net_moment_without_4f_moments_μB_per_formula_unit": 0.0, "formation_energy_with_spin_orbit_eV_per_atom": -2.12, "band_gap_with_spin_orbit_eV": 1.34, "dimensions_of_bonding": 3, "is_polar": false, "nearest_neighbours_Å": {"Np–S": 2.7, "Tm–S": 2.7, "K–S": 3.17}, "neighbours": {"K": "6 S (2 at 3.17 and 4 at 3.18 Å) [KS₆ octahedron, angles 77 to 103°]", "Tm": "6 S (4 at 2.70 and 2 at 2.71 Å) [TmS₆ octahedron, angles 86 to 94°]", "Np": "6 S at 2.70 Å [NpS₆ octahedron, angles 86 to 94°]", "S1": "3 Tm at 2.71 Å and 3 K at 3.17 Å", "S2": "1 Np at 2.70 Å, 2 Tm at 2.70 Å and 2 K at 3.18 Å"}, "shortest_distances_of_other_pairs_Å": {"K–K": 3.95, "Tm–Tm": 3.95, "Tm–Np": 3.95}, "lowest_mixture_of_other_formulas": [{"formula": "KTmS2", "space_group": "R-3m", "share_of_atoms": 0.8, "formation_energy_eV_per_atom": -2.203}, {"formula": "Np3S5", "space_group": "Pnma", "share_of_atoms": 0.133, "formation_energy_eV_per_atom": -2.07, "structure_is_from": "the Materials Project"}, {"formula": "NpS3", "space_group": "P2_1/m", "share_of_atoms": 0.067, "formation_energy_eV_per_atom": -1.421, "structure_is_by_analogy": true}], "energy_above_that_mixture_meV_per_atom": 11}, "notes_on_the_results": {"notes": ["Through its 6 S, Tm shares edges with 4 Tm and 2 Np. Through its 6 S, Np shares edges with 6 Tm. That count leaves out K.", "The formation energy is relative to bcc K, hcp Tm (with weak ferromagnetic 5d moments in r²SCAN+rVV10; another order or stacking of that metal may lie slightly lower), α-Np and orthorhombic S₈.", "Formation energies here have false steps from one lanthanide to the next. The energy above the hull mostly cancels these steps. These calculations overstate the lanthanides' contraction. In our r²SCAN tests against measured cells, insulators' volumes were typically 2% too large with Pr or Nd and 1 to 2% too small with Dy to Tm, against 0.5% too large with Y, La or Lu. Tm's empty 4f level may really lie below the conduction band, and narrow the gap.", "Its gap is called direct or indirect in the zone of the magnetic cell, which is twice as large as the crystal's primitive cell and folds its bands. r²SCAN puts the filled 5f levels of neptunium too high and the empty ones too low, so the real gap may be much wider than r²SCAN's.", "The earlier builds can't add it with PAW files that hold 4f electrons in the core. The runs started from the ground state's moments, but not from its filling of the f orbitals, and may have ended in another. The two runs' gaps are 1.42 eV with the coupling and 1.60 eV without it, and the gap that is given adds that change to the ground state's own. The run with the coupling was started afresh, and also from the state without it. The starts ended within 0.1 meV per atom of each other, and the first is given."]}, "run_times": {"relaxation_and_ground_state": ["The learned potential PET-OMat, first guess at the structure, which DFT may not use (15 atoms): 8 s on 4 vCPUs (Intel Xeon).", "Our DFT code, r²SCAN+rVV10 single point, 2 runs (15 atoms, spin-polarised): 49 s (25 k-points) and 1.8 min (50 k-points, light settings) on 4 vCPUs (Intel Xeon).", "Our DFT code, r²SCAN+rVV10 single point, 11 runs (spin-polarised): from 34 s (15 atoms, 108 k-points, light settings) to 5.8 min (15 atoms, 120 k-points) on 16 vCPUs (Intel Xeon), summing to 19 min.", "Our DFT code, r²SCAN+rVV10 relaxation, 3 runs (spin-polarised): from 2.7 min (15 atoms, 100 k-points, 6 steps) to 7.5 min (15 atoms, 24 k-points, 9 steps) on 16 vCPUs (Intel Xeon), summing to 13 min.", "Our DFT code, r²SCAN+rVV10 single point with band energies, 2 runs (30 atoms, 64 k-points, spin-polarised): 4.2 min (bands at 49 k-points) and 4.2 min (bands at 50 k-points) on 16 vCPUs (Intel Xeon).", "Our DFT code, r²SCAN+rVV10 single point with band energies (30 atoms, 15 k-points, bands at 10 k-points, spin-polarised): 26 s on 16 vCPUs (Intel Xeon).", "Our DFT code, r²SCAN+rVV10+SOC single point with band energies, 2 runs (30 atoms, 15 k-points, bands at 10 k-points, with a search for the band edges over many further k-points): 2.8 min (after an SCF without the coupling) and 4.4 min on 16 vCPUs (Intel Xeon).", "Together these used 13 vCPU-hours."]}}